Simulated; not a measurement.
{"formula": "C5H9O4PS", "space_group": "Pna2_1", "property": "refractive index and optical absorption", "method": {"name": "r²SCAN+rVV10 by independent particles, moved to HSE06's gap, without excitons, local fields, phonons or spin–orbit coupling", "program": "dft", "known_error": "In our tests on three crystals of molecules or rare-gas atoms the refractive index was 6 to 9% too high, partly because their relaxed cells are denser than the measured ones."}, "notes": ["Local fields, which are strong in a molecule or a molecular ion, would lower the index most along its bonds, and can halve the birefringence, though they hardly changed a carbonate's.", "The onsets rest on HSE06's gap, which is too narrow in such crystals, and leave out excitons, which lower a real edge and so take back much of that error, or reverse it. In our two tests, that gap lay 0.3 and 0.4 eV above the measured edge of absorption.", "Coordinates of k are in the reciprocal axes of the conventional cell.", "The remaining notes are on the crystal's structure and ground state.", "In a crystal of molecules, the gap in r²SCAN+rVV10 was typically 35 to 45% narrower than by G₀W₀ in our tests."], "structure": {"cell": {"a": 11.239, "b": 9.426, "c": 7.029}, "sites": [["C", "4a", 0.0694, 0.1514, 0], ["C", "4a", 0.1139, 0.1807, 0.343], ["C", "4a", 0.1659, 0.1328, 0.1529], ["C", "4a", 0.2023, 0.9769, 0.1645], ["C", "4a", 0.2237, 0.7224, 0.6123], ["H", "4a", -0.0125, 0.1042, 0.056], ["H", "4a", 0.0383, 0.1154, 0.3849], ["H", "4a", 0.0531, 0.2645, 0.976], ["H", "4a", 0.0875, 0.2918, 0.3384], ["H", "4a", 0.1254, 0.9084, 0.1895], ["H", "4a", 0.1412, 0.1394, 0.7434], ["H", "4a", 0.1838, 0.6963, 0.475], ["H", "4a", 0.249, 0.9436, 0.0363], ["H", "4a", 0.244, 0.8352, 0.62], ["P", "4a", 0.1739, 0.5971, 0.927], ["O", "4a", 0.0964, 0.0791, 0.8288], ["O", "4a", 0.1318, 0.6951, 0.7568], ["O", "4a", 0.2044, 0.169, 0.4939], ["O", "4a", 0.2159, 0.455, 0.8251], ["S", "4a", 0.0622, 0.5715, 0.1281]], "relaxed_in": "r²SCAN+rVV10", "starting_structure": "a measured one from the Crystallography Open Database"}, "values": {"refractive_index_at_long_wavelengths": 1.67, "electronic_permittivity": 2.8, "refractive_index_at_589_nm": 1.69, "refractive_index_at_589_nm_by_polarisation": {"along a": 1.7, "along b": 1.63, "along c": 1.73}, "birefringence_at_long_wavelengths": 0.095, "birefringence_at_589_nm": 0.101, "abbe_number": 52, "onset_of_direct_absorption_at_1_per_μm_eV": 6.8, "onset_above_band_gap_eV": 0.04, "onset_of_direct_absorption_at_10_per_μm_eV": 6.93, "direct_absorption_at_589_nm_per_μm": 0, "efficiency_of_an_ideal_solar_cell_0.5_μm_thick_by_direct_absorption_percent": 0.0}, "ground_state": {"method": "r²SCAN+rVV10", "program": "dft", "energy_above_hull_meV_per_atom": 205, "magnetic_order": "none"}, "notes_on_the_results": {"notes": ["Every transition is moved up by 0.91 eV, which makes the least direct gap 6.79 eV, as in HSE06. The band gap in HSE06 is 6.76 eV, and without phonons nothing is absorbed between the two.", "The transition across r²SCAN+rVV10's least direct gap, at a point near k = (0, 0, 0.25), is forbidden or nearly so: its Kane energy 2|p|²/m is under 0.01 eV. The first transition at that point whose mean Kane energy is 1 eV or more lies 0.16 eV higher.", "The polarisations' onsets lie close together: their spread, from where one reaches 1 per μm to where all do, is 0.08 eV.", "Up to 14 eV, the mean ε₂, smoothed by 0.1 eV, has peaks of 3.2 at 7.8 eV, 2.7 at 10.0 eV, 2.9 at 10.9 eV and 3.5 at 13.4 eV.", "The remaining notes are on the crystal's structure and ground state.", "Its volume ends 7% smaller than in the measured structure from which it began. The calculation leaves out thermal and zero-point expansion."]}, "run_times": {"this_property": ["HSE06 single point with band energies (80 atoms, 12 k-points, bands at 9 k-points): 73 s on 32 vCPUs (Intel Xeon).", "r²SCAN+rVV10 single point with independent-particle optics (80 atoms, 24 k-points, 12-point k-mesh for the optics, 324 bands, k·p interpolation between the k-points): 53 s on 16 vCPUs (AMD EPYC).", "r²SCAN+rVV10 single point with independent-particle optics (80 atoms, 24 k-points, 1 k-point for the optics, 136 empty bands): 38 s on 16 vCPUs (AMD EPYC).", "Together these used 63 vCPU-minutes."]}}